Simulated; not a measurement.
{"formula": "Dy3NiAlS7", "space_group": "P6_3", "property": "magnetic ground state among collinear orders", "method": {"name": "r²SCAN", "program": "our DFT code", "known_error": "On insulators without a U in our tests, it told rightly whether a magnet has a net moment or is an antiferromagnet in 124 of 135, missed measured ordered moments by 0.4 μB on average, and gave an order to 9 of 22 that really have none. Its competing phases and elements may have used one too. Put on one zero, their energies agreed within 0.13 meV per atom in nine of ten, but about one magnetic run in fifty ended in another state."}, "notes": ["The moments are spins alone, and a site's is that within a sphere whose radius is about 0.4 of its atom's shortest bond.", "Dy is calculated as trivalent, with its 4f electrons held in the core, so their moment and levels are left out. Its PAW file is pslibrary's, regenerated with an added f projector that was set by agreement with VASP."], "caution": "Some of these results are doubtful; see the notes after them.", "structure": {"cell": {"a": 9.545, "c": 6.142}, "sites": [["Dy", "6c", 0.156, 0.3768, 0], ["Ni", "2a", 0, 0, 0.3336], ["Al", "2b", "1/3", "2/3", 0.4254], ["S", "2b", "1/3", "2/3", 0.788], ["S", "6c", 0.0897, 0.5679, 0.2713], ["S", "6c", 0.101, 0.2322, 0.594]], "relaxed_in": "r²SCAN", "starting_structure": "a calculated one from the Materials Project"}, "values": {"magnetic_order_without_4f_moments": "antiferromagnetic", "kind_of_order_is_decided_in_this_method": true, "net_moment_without_4f_moments_μB_per_formula_unit": 0.0, "site_moments_without_4f_moments_μB": {"Ni": [1.36, -1.36]}, "list_of_orders": [{"order": "spins opposed in all of the Ni–Ni pairs at 3.08 Å and 2/3 at 9.54 Å", "energy_meV_per_magnetic_atom": -31}, {"order": "the ground state's order (spins opposed in all of the Ni–Ni pairs at 3.08 Å and none at 9.54 Å)", "energy_meV_per_magnetic_atom": -31}, {"order": "spins opposed in half of the Ni–Ni pairs at 3.08 Å and none at 9.54 Å", "energy_meV_per_magnetic_atom": -15.9}, {"order": "spins opposed in half of the Ni–Ni pairs at 3.08 Å and 2/3 at 9.54 Å", "energy_meV_per_magnetic_atom": -15.9}, {"order": "parallel spins", "energy_meV_per_magnetic_atom": 0}]}, "ground_state": {"method": "r²SCAN", "program": "our DFT code", "energy_above_hull_meV_per_atom": 1}, "notes_on_the_results": {"notes": ["By their coarse meshes of k-points, the list's energies can be several meV off.", "Spins are opposed in all of the Ni–Ni pairs at 3.07 Å. The spins form alternating (001) layers, 3.1 Å apart.", "This is the lowest state found from seven collinear starts. The list's distances and energies, per Ni, are from rougher runs with fewer k-points, on the structure relaxed from parallel spins. With the two compared states relaxed and with the full k-points, this state lies 32 meV per Ni below parallel spins. The list leaves out further states, from −1.3 up.", "Without a U, the gap in r²SCAN of a compound with moments on an open d shell can be several times too narrow."]}}